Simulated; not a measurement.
{"formula": "HfTi3N4", "space_group": "Pm-3m", "property": "surface energy and work function", "of": {"face": "(2 1 0)", "terminations": ["Ti2N2, with HfTiN2 at 0.97 Å beneath it as cut", "HfTiN2, with Ti2N2 at 0.97 Å beneath it as cut"]}, "method": {"name": "r²SCAN on a slab", "program": "dft", "known_error": "In our r²SCAN tests, work functions were 0.2 eV too low on average and up to 0.7 (37 faces of 16 crystals), and five elements' mean surface energies within 21% of measurement; compounds' are untested."}, "notes": ["The surface stress is rough: in our test on one face of a metal, it went from 0.8 to 1.9 N/m with the mesh and the thickness.", "The cut breaks 23.9 Hf–Ti (3.06 Å), 23.9 Ti–Ti (3.06 Å), 21.5 Ti–N (2.16 Å) and 7.2 Hf–N (2.16 Å) bonds per nm², for the two new faces together.", "The slab's two sides differ, so its energy and stress are their means, and any pair of numbers is in the order of the terminations.", "The slab is bare and stoichiometric. A learned potential (PET-OMat) chose its cut and starting positions, from which r²SCAN relaxed it, with its middle held. A reconstruction may have been missed, and no other thickness was tried.", "The values leave out spin–orbit coupling."], "caution": "The crystal's structure or ground state is in some doubt; see the notes after the results.", "structure": {"cell": {"a": 4.325}, "sites": [["Hf", "1a", 0, 0, 0], ["Ti", "3c", 0, 0.5, 0.5], ["N", "1b", 0.5, 0.5, 0.5], ["N", "3d", 0.5, 0, 0]], "relaxed_in": "r²SCAN", "starting_structure": "an ordered model of a disordered alloy, made by putting other elements into a structure from the Materials Project or the Crystallography Open Database and relaxing it with the learned potential PET-OMat", "slab": {"atoms": 48, "thickness_A": 11.6, "surface_cell": {"a": 4.32, "b": 9.67, "gamma": 90.0}}}, "values": {"mean_surface_energy_J_per_m2": 2.23, "work_function_eV": [2.82, 2.53], "mean_tensile_surface_stress_averaged_over_directions_N_per_m": 1.8, "outer_atoms_move_out_from_slab_middle_A": [{"Ti": -0.24, "N": -0.06}, {"Hf": -0.08, "Ti": -0.21, "N": 0.0}]}, "ground_state": {"method": "r²SCAN", "program": "dft", "energy_above_hull_meV_per_atom": 37, "magnetic_order": "none"}, "notes_on_the_results": {"notes": ["Another cut of this face gives 2.29 J/m², as the mean of its two sides.", "The remaining notes are on the crystal's structure and ground state.", "Another structure of this formula, one from Alexandria in space group Cmmm, lies 6 meV per atom below the crystal."]}, "run_times": {"this_property": ["The learned potential PET-OMat, first guess at the structure, which DFT may not use (8 atoms): 8 s on 4 vCPUs (Intel Xeon).", "The learned potential PET-OMat, screening and relaxations of candidate slabs, 3 runs (at most 112 atoms): from 22 s (1 face) to 54 s (7 faces) on 16 vCPUs (AMD EPYC), summing to 1.9 min.", "r²SCAN relaxation in a fixed cell, 4 runs (cell with vacuum): from 16 s (24 atoms, 81 k-points, 5 steps) to 1.7 min (48 atoms, 36 k-points, 6 steps) on 16 vCPUs (AMD EPYC), summing to 4.1 min.", "r²SCAN single point, 4 runs (cell with vacuum): from 15 s (24 atoms, 169 k-points) to 99 s (48 atoms, 78 k-points) on 16 vCPUs (AMD EPYC), summing to 4.2 min.", "r²SCAN single point, 3 runs (8 atoms): from 16 s (2,535 k-points) to 42 s (2,652 k-points) on 4 vCPUs (AMD EPYC), summing to 96 s.", "Together these used 2.9 vCPU-hours.", "These runs were for 4 cuts of its faces together."]}}